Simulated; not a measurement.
{"formula": "Sr2AlSi3", "space_group": "Imm2", "property": "relaxed structure and formation energy", "method": {"name": "r²SCAN", "program": "dft", "known_error": "On alloys and other crystals with few anions or none in our tests, it missed measured formation enthalpies by 0.05 eV per atom and volumes by 1.5% on average. Its competing phases and elements may have used any of our builds. Put on one zero, their energies agreed within 0.13 meV per atom in nine of ten, but about one magnetic run in fifty ended in another state."}, "notes": ["A learned potential took the relaxation's first steps, and DFT finished it. No distortion of lower symmetry was looked for, except any that an order of spins or orbitals brings, so the crystal may be unstable against one.", "The hull is built from a list of measured and predicted phases of these elements, in the same method. Most of those were relaxed by a learned potential and then loosely by DFT, which in a few left the potential's cell as it was.", "The states at the Fermi level are averaged over about 0.1 eV.", "A label such as Sr1 counts that element's sites, in the structure's order.", "The formation energy is relative to fcc Sr (ferromagnetic in r²SCAN, unlike the real metal; the moments lower that metal by about 8 meV per Sr atom), fcc Al and diamond Si.", "Our list of phases has no other structure of this formula, so none was compared."], "values": {"formation_energy_eV_per_atom": -0.415, "energy_above_hull_meV_per_atom": 30, "cohesive_energy_eV_per_atom": 3.95, "band_gap_eV": 0.0, "states_at_fermi_level_per_eV_per_atom": 0.36, "unenhanced_sommerfeld_coefficient_mJ_per_K2_per_mol_of_atoms": 0.85, "density_g_per_cm3": 3.38, "volume_Å3_per_atom": 23.45, "magnetic_order": "none", "dimensions_of_bonding": 3, "is_polar": true, "nearest_neighbours_Å": {"Si–Si": 2.35, "Al–Si": 2.45, "Sr–Si": 3.19}, "neighbours": {"Sr1": "8 Si (2 at 3.24, 2 at 3.33 and 4 at 3.34 Å) and 4 Al at 3.37 Å", "Sr2": "10 Si (2 at 3.19, 4 at 3.32 and 4 at 3.36 Å) and 2 Al at 3.30 Å", "Al": "3 Si (1 at 2.45 and 2 at 2.54 Å) and 6 Sr (2 at 3.30 and 4 at 3.37 Å)", "Si1": "1 Al at 2.45 Å, 2 Si at 2.49 Å and 6 Sr (2 at 3.19 and 4 at 3.34 Å)", "Si2": "1 Si at 2.35 Å, 2 Al at 2.54 Å and 6 Sr (2 at 3.33 and 4 at 3.36 Å)", "Si3": "3 Si (1 at 2.35 and 2 at 2.49 Å) and 6 Sr (2 at 3.24 and 4 at 3.32 Å)"}, "lowest_mixture_of_other_formulas": [{"formula": "SrSi2", "space_group": "P4_132", "share_of_atoms": 0.5, "formation_energy_eV_per_atom": -0.424, "structure_is_from": "the Materials Project"}, {"formula": "SrAlSi", "space_group": "P-6m2", "share_of_atoms": 0.5, "formation_energy_eV_per_atom": -0.466, "structure_is_from": "the Materials Project"}], "energy_above_that_mixture_meV_per_atom": 30}, "structure": {"cell": {"a": 4.393, "b": 4.449, "c": 14.395}, "sites": [["Sr", "2a", 0, 0, 0], ["Sr", "2b", 0, 0.5, 0.2587], ["Al", "2a", 0, 0, 0.5878], ["Si", "2a", 0, 0, 0.4177], ["Si", "2b", 0, 0.5, 0.6734], ["Si", "2b", 0, 0.5, 0.8366]], "relaxed_in": "r²SCAN", "before_relaxation": {"source": "a calculated one from the Alexandria database", "space_group": "Imm2", "cell": {"a": 4.422, "b": 4.435, "c": 14.409}, "sites": [["Sr", "2a", 0, 0, 0], ["Sr", "2b", 0, 0.5, 0.2583], ["Al", "2a", 0, 0, 0.5876], ["Si", "2a", 0, 0, 0.4169], ["Si", "2b", 0, 0.5, 0.6735], ["Si", "2b", 0, 0.5, 0.8373]]}}, "notes_on_the_results": {"notes": ["The relaxed crystal is itself among the listed phases, one from Alexandria.", "No moments survive from a start with parallel spins."]}, "run_times": {"relaxation_and_ground_state": ["The learned potential PET-MAD, first guess at the structure, which DFT may not use (6 atoms): 17 s on 4 vCPUs (AMD EPYC).", "r²SCAN single point, 4 runs (6 atoms): from 8 s (240 k-points, light settings) to 19 s (720 k-points) on 4 vCPUs (AMD EPYC), summing to 47 s.", "r²SCAN relaxation (6 atoms, 288 k-points, 6 steps): 19 s on 4 vCPUs (AMD EPYC).", "r²SCAN relaxation (6 atoms, 720 k-points, 5 steps): 15 s on 16 vCPUs (AMD EPYC).", "r²SCAN single point with band energies (6 atoms, 336 k-points, bands at 296 k-points): 8 s on 16 vCPUs (AMD EPYC).", "Together these used 12 vCPU-minutes."]}}